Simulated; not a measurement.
{"material": "amorphous Si₈₈Zr₁₂ oxynitride with 83% N", "family": "silicate glasses and oxynitrides", "design": {"base": "Si", "second": "Zr", "second_percent": 12, "third": null, "third_percent": 0, "fourth": null, "fourth_percent": 0, "nitrogen": 83}, "nominal_atomic_percent": {"N": 48.61, "O": 9.96, "Si": 36.46, "Zr": 4.97}, "method": "One cell of this glass, which learned potentials quenched from the melt and DFT then relaxed. One cell's values scatter about the glass's. Springs kept the hot anions from pairing. So fast a quench leaves more disorder than a real glass has, and the composition may really crystallise or unmix. VASP then calculated the cells in r²SCAN+rVV10 at one k-point, without spin. A cell counts as relaxed if no force is over 0.15 eV/Å. A learned potential proposes how the ions follow a strain or a field, and directions in which it slides are pinned. That can leave one cell's modulus a fifth too high. The moduli are Voigt's averages, an upper bound. Neighbours are counted within 1.32 times the cation's usual distance to its three nearest anions, and their means are over the cations. The mean bond length averages each kind of bond's median. The formation energy is from the elements' crystals and molecules, whose runs had their own cutoff and k-meshes, with no correction. The electrons' responses are plain r²SCAN's. The spectrum is of independent electrons on a finer mesh, with the empty bands raised by HSE06's shift. Tauc's line is fitted where α is 30,000 to 200,000 per cm, and no gap is given where it ends well below the cells' lowest transitions. The index is at 633 nm, from ε∞ in a finite field, with that spectrum's dispersion.", "check_against_measurements": {"summary": "Against measurements on dense films and bulk glasses of oxides and oxynitrides, this method's mean error, and its root-mean-square error in a change, were: density 1% low and 5% (45 cases); Young's modulus 18% low and 21% (29 cases); index 1% high and 3% (34 cases); dielectric constant κ 3% low and 37% (76 cases); Tauc gap 13% low and 23% (31 cases, and 1 with no value). Over amorphous materials of all sorts, they were 1% high and 2% for 50 bond lengths, and 1% high and 13% for 53 coordination numbers. No formation energy or thermal conductivity was compared.", "properties": {"density": {"bar": "met", "least_change_taken_as_resolved": "12%"}, "Young's modulus": {"bar": "missed, with an error in a change of 21% (23% among films), against a bar of 11% and 64% for predicting no change", "least_change_taken_as_resolved": "26%"}, "refractive index": {"bar": "missed, with an error in a change of 4.1% among films, against a bar of 3.5% and 19% for predicting no change", "least_change_taken_as_resolved": "7%"}, "dielectric constant κ": {"bar": "missed, with an error in a change of 37% (45% among films), against a bar of 15% and 90% for predicting no change", "least_change_taken_as_resolved": "45%"}, "Tauc gap": {"bar": "missed, with an error in a change of 23%, against a bar of 9% and 39% for predicting no change", "least_change_taken_as_resolved": "26%"}, "mean bond length": {"bar": "missed, with an error in a change of 2.7% among films, against a bar of 2% and 22% for predicting no change", "least_change_taken_as_resolved": "4%"}, "mean coordination number": {"bar": "missed, with an error in a change of 13% (15% among films), against a bar of 10% and 69% for predicting no change", "least_change_taken_as_resolved": "17%"}}}, "atoms_in_the_cell": {"N": 48, "O": 10, "Si": 36, "Zr": 5}, "density_g_per_cm3": 3.309, "youngs_modulus_gpa": 204.036, "mean_coordination": 4.244, "mean_bond_length_angstrom": 1.814, "formation_energy_ev_per_atom": -1.411, "static_dielectric_constant": 10.973, "refractive_index": 2.065, "tauc_gap_ev": 3.446, "bulk_modulus_gpa": 152.689, "shear_modulus_gpa": 79.871, "electronic_dielectric_constant": 4.108, "hse06_gap_between_levels_at_gamma_ev": 2.891, "failures": [], "structure_from_the_learned_potential": {"cubic_cell_side_angstrom": 10.496, "positions_angstrom": {"N": [[2.704, 9.165, 10.299], [6.84, 9.847, 8.889], [8.899, 0.996, 8.228], [0.328, 0.183, 9.668], [7.073, 0.364, 2.892], [10.206, 2.762, 10.174], [7.31, 8.766, 1.163], [2.186, 6.077, 4.001], [2.299, 4.108, 9.484], [1.384, 7.159, 6.408], [3.878, 3.009, 7.697], [4.709, 2.796, 4.97], [8.049, 0.934, 0.374], [10.436, 8.684, 1.201], [0.931, 0.102, 2.917], [3.646, 8.504, 7.744], [9.324, 2.088, 2.607], [5.855, 5.341, 3.591], [8.472, 4.476, 3.217], [7.918, 6.512, 5.085], [10.194, 2.369, 4.93], [1.289, 5.803, 1.261], [6.678, 4.472, 6.203], [0.58, 7.889, 9.165], [8.381, 7.418, 10.075], [4.033, 6.163, 1.714], [5.315, 10.38, 0.669], [7.909, 4.236, 9.236], [10.375, 5.354, 9.706], [9.894, 3.848, 7.326], [6.221, 1.603, 7.098], [2.706, 1.226, 0.744], [1.065, 1.656, 7.49], [5.234, 8.385, 2.909], [7.379, 2.242, 4.7], [3.086, 6.47, 9.731], [3.715, 0.659, 8.797], [7.964, 10.222, 5.916], [2.404, 8.281, 2.549], [1.859, 3.731, 5.699], [3.754, 0.255, 3.15], [3.024, 1.163, 5.696], [5.297, 7.61, 9.952], [0.518, 9.612, 6.997], [10.307, 5.622, 4.866], [5.112, 4.639, 9.821], [6.96, 3.231, 1.383], [5.896, 2.074, 9.631]], "O": [[3.261, 8.887, 5.062], [0.616, 4.116, 2.993], [9.441, 7.038, 7.614], [5.533, 0.133, 4.942], [5.353, 6.959, 5.553], [9.028, 6.771, 2.366], [0.168, 8.173, 4.0], [3.826, 5.489, 7.388], [1.846, 2.244, 3.161], [6.553, 5.969, 1.423]], "Si": [[10.456, 0.408, 7.883], [6.531, 0.557, 10.104], [6.145, 9.632, 2.042], [6.887, 4.606, 2.403], [0.934, 9.152, 10.274], [5.425, 6.662, 2.543], [7.127, 0.444, 4.678], [0.809, 8.935, 2.684], [6.86, 8.385, 9.966], [8.779, 2.898, 4.064], [2.406, 0.939, 2.362], [0.324, 1.608, 3.467], [0.903, 6.987, 4.843], [3.787, 4.477, 8.636], [3.706, 0.085, 10.467], [1.668, 5.567, 10.111], [9.705, 6.87, 9.269], [3.662, 8.036, 9.345], [0.419, 8.01, 7.443], [2.464, 6.527, 2.303], [4.302, 1.097, 4.578], [7.798, 1.629, 1.896], [9.403, 1.22, 9.901], [7.482, 0.316, 7.399], [1.256, 4.65, 4.381], [4.947, 1.778, 8.241], [3.321, 2.835, 6.04], [0.481, 2.878, 6.423], [4.616, 6.106, 0.067], [6.354, 5.8, 5.142], [8.82, 7.972, 1.188], [9.538, 3.905, 9.035], [6.24, 2.849, 5.835], [3.683, 9.037, 3.484], [8.938, 6.025, 3.871], [6.538, 3.616, 10.071]], "Zr": [[10.091, 4.391, 1.393], [1.965, 2.106, 9.415], [8.53, 5.301, 6.727], [2.637, 10.157, 6.964], [3.548, 7.102, 6.314]]}}, "structure_relaxed_by_dft": {"cubic_cell_side_angstrom": 10.489, "positions_angstrom": {"N": [[2.705, 9.141, 10.291], [6.833, 9.835, 8.882], [8.892, 0.991, 8.232], [0.343, 0.194, 9.656], [7.078, 0.352, 2.895], [10.2, 2.766, 10.182], [7.302, 8.747, 1.165], [2.182, 6.084, 4.003], [2.286, 4.099, 9.49], [1.377, 7.153, 6.406], [3.847, 2.992, 7.718], [4.701, 2.804, 4.981], [8.047, 0.924, 0.379], [10.427, 8.687, 1.201], [0.935, 0.115, 2.928], [3.645, 8.482, 7.728], [9.317, 2.091, 2.604], [5.847, 5.323, 3.586], [8.461, 4.472, 3.217], [7.905, 6.514, 5.078], [10.187, 2.37, 4.922], [1.283, 5.829, 1.261], [6.676, 4.478, 6.206], [0.579, 7.89, 9.155], [8.379, 7.422, 10.058], [4.024, 6.172, 1.712], [5.31, 10.36, 0.674], [7.904, 4.238, 9.23], [10.367, 5.354, 9.696], [9.887, 3.85, 7.319], [6.22, 1.612, 7.095], [2.704, 1.221, 0.738], [1.064, 1.658, 7.476], [5.229, 8.376, 2.915], [7.362, 2.24, 4.688], [3.101, 6.433, 9.703], [3.727, 0.637, 8.787], [7.968, 10.21, 5.916], [2.397, 8.294, 2.558], [1.856, 3.734, 5.702], [3.764, 0.269, 3.154], [3.032, 1.162, 5.701], [5.3, 7.593, 9.93], [0.523, 9.61, 6.991], [10.291, 5.606, 4.873], [5.112, 4.625, 9.818], [6.96, 3.222, 1.381], [5.894, 2.064, 9.629]], "O": [[3.26, 8.895, 5.07], [0.61, 4.123, 2.989], [9.428, 7.047, 7.599], [5.534, 0.14, 4.954], [5.332, 6.959, 5.514], [9.033, 6.734, 2.338], [0.151, 8.161, 3.991], [3.822, 5.468, 7.364], [1.858, 2.261, 3.149], [6.535, 5.955, 1.413]], "Si": [[10.446, 0.41, 7.872], [6.527, 0.548, 10.104], [6.141, 9.617, 2.047], [6.875, 4.593, 2.402], [0.94, 9.151, 10.266], [5.413, 6.653, 2.55], [7.128, 0.44, 4.677], [0.804, 8.945, 2.688], [6.858, 8.375, 9.956], [8.765, 2.897, 4.063], [2.418, 0.947, 2.361], [0.326, 1.626, 3.456], [0.888, 6.982, 4.846], [3.775, 4.487, 8.645], [3.706, 0.072, 10.461], [1.663, 5.562, 10.111], [9.704, 6.866, 9.257], [3.661, 8.013, 9.33], [0.421, 8.011, 7.437], [2.458, 6.542, 2.301], [4.304, 1.108, 4.584], [7.793, 1.625, 1.897], [9.4, 1.221, 9.904], [7.48, 0.316, 7.396], [1.26, 4.647, 4.379], [4.946, 1.769, 8.238], [3.312, 2.839, 6.049], [0.477, 2.88, 6.415], [4.633, 6.092, 0.075], [6.341, 5.795, 5.135], [8.817, 7.966, 1.182], [9.535, 3.9, 9.03], [6.235, 2.86, 5.834], [3.681, 9.042, 3.488], [8.925, 6.02, 3.868], [6.537, 3.608, 10.063]], "Zr": [[10.08, 4.422, 1.401], [1.981, 2.102, 9.39], [8.539, 5.309, 6.719], [2.644, 10.14, 6.954], [3.541, 7.081, 6.298]]}}, "run_times": ["melt and quench on the learned potential PET-MAD-S 1.6 (with VASP's single points, to correct its pressure), 6 runs (99 to 101 atoms): 5,322 to 7,425 s each on 4 vCPUs (AMD EPYC).", "r²SCAN+rVV10 relaxation in VASP, 6 runs (99 to 101 atoms): 216 to 394 s each on 16 vCPUs (AMD EPYC, Intel Xeon).", "r²SCAN response to a field in VASP, 4 runs (99 atoms): 859 to 1,287 s each on 16 vCPUs (AMD EPYC, Intel Xeon).", "r²SCAN+rVV10 force constants in VASP, 4 runs (99 atoms): 290 to 582 s each on 16 vCPUs (AMD EPYC, Intel Xeon).", "r²SCAN+rVV10 elastic constants in VASP, 6 runs (99 to 101 atoms): 507 to 1,079 s each on 16 vCPUs (AMD EPYC, Intel Xeon).", "HSE06 levels in VASP, 4 runs (99 atoms): 102 to 142 s each on 16 vCPUs (AMD EPYC).", "r²SCAN optical spectrum in VASP, 4 runs (99 atoms): 390 to 668 s each on 16 vCPUs (AMD EPYC, Intel Xeon)."]}